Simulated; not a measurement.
{"formula": "RbHg(OCN)3", "space_group": "Pnma", "property": "effective masses", "method": {"name": "r²SCAN without spin–orbit coupling or phonons, as the bare bands' conductivity masses, averaged over each edge's carriers at 300 K", "program": "The DFT code and BoltzTraP2 26.3.1"}, "notes": ["A carrier's mass is the harmonic mean over directions.", "The distance to the next band is the least at one k-point, among the states within 0.1 eV of the edge.", "A density-of-states mass gives the effective density of states at 300 K, and can lie under the conductivity mass where a band isn't parabolic.", "Spin–orbit coupling on its heavy atoms can change the masses markedly.", "Values are capped at 50 mₑ. A heavier mass is only rough, and the interpolation's noise can make it far too light.", "Coordinates of k are in the reciprocal axes of the conventional cell.", "The remaining notes are on the crystal's structure and ground state.", "The gap in r²SCAN is typically 20 to 30% too narrow, by our tests."], "caution": "Some of these results are doubtful; see the notes after them.", "values": {"electron_mass_mₑ": 3.8, "electron_masses_by_direction_mₑ": {"along b": 2.5, "along c": 3.9, "along a": 7.6}, "electron_density_of_states_mass_mₑ": 2.6, "effective_density_of_conduction_states_at_300_K_per_cm3": 1e+20, "conduction_bottom_at": "Γ", "distance_to_the_next_conduction_band_eV": 0.0, "hole_mass_mₑ": 6.2, "hole_masses_by_direction_mₑ": {"along b": 3.9, "along a": 4.4, "along c": "over 50"}, "hole_density_of_states_mass_mₑ": 11, "effective_density_of_valence_states_at_300_K_per_cm3": 8.7e+20, "valence_top_at": "near k = (0.5, 0.28, 0.2)", "distance_to_the_next_valence_band_eV": 0.0}, "structure": {"cell": {"a": 10.483, "b": 4.094, "c": 17.985}, "sites": [["Rb", "4c", 0.0855, 0.25, 0.1619], ["Hg", "4c", 0.1474, 0.25, 0.5352], ["C", "4c", 0.1277, 0.25, 0.3745], ["C", "4c", 0.1163, 0.25, 0.6962], ["C", "4c", 0.1269, 0.25, 0.9684], ["O", "4c", 0.0362, 0.25, 0.9277], ["O", "4c", 0.0415, 0.25, 0.7457], ["O", "4c", 0.1869, 0.25, 0.3184], ["N", "4c", 0.0617, 0.25, 0.4295], ["N", "4c", 0.1969, 0.25, 0.6487], ["N", "4c", 0.2164, 0.25, 0.0096]], "relaxed_in": "r²SCAN", "starting_structure": "a calculated one from the Materials Cloud three-dimensional crystals database, as copied in the data set Massive Atomic Diversity"}, "ground_state": {"method": "r²SCAN", "program": "dft", "energy_above_hull_meV_per_atom": 188, "magnetic_order": "none"}, "notes_on_the_results": {"notes": ["Holes, whose edge lies at a point near k = (0.5, 0.28, 0.2): 3.92 mₑ along b, 4.39 along a and 310 along c, with a harmonic mean of 6.17. Their density-of-states mass, with all bands and valleys, is 10.6 mₑ. Two bands meet at the edge, to within 5 meV."], "on_the_method": {"known_error": "We have no test on bands as narrow as its electrons' and holes', whose masses depend strongly on the functional, and whose real carriers often hop as small polarons."}}, "run_times": {"this_property": ["r²SCAN single point with band energies, 5 runs (44 atoms, 16 k-points): from 24 s (bands at 24 k-points) to 1.7 min (bands at 320 k-points) on 16 vCPUs (AMD EPYC), summing to 5.4 min.", "r²SCAN single point with band energies (44 atoms, 16 k-points, bands at 1 k-point): 19 s on 4 vCPUs (AMD EPYC).", "BoltzTraP2, band interpolation and Boltzmann transport (44 atoms, 12 bands, 165 irreducible k-points): 3 s on 4 vCPUs (Intel Xeon).", "Together these used 88 vCPU-minutes."]}}